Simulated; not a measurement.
{"material": "amorphous Tm₀.₉Ta₀.₁O₁.₆ on GaN", "family": "amorphous insulators on GaN and silicon carbide", "design": {"channel": "GaN", "host": "Tm", "guest": "Ta", "share": 0.1, "nitrogen": 0}, "what": "one cell of amorphous Tm₀.₉Ta₀.₁O₁.₆", "formula": "Ta4Tm34O61", "method": "Quenched from the melt with the learned potential PET-MAD, which also gave the vibrations, and relaxed with its cell in r²SCAN (our DFT code). The gap with vibrations is from one snapshot, so its difference from the gap at rest is noisy. A gap is at Γ. It passes over one filled level for every 20 anions, and up to as many empty ones that are spread over fewer than ten atoms. The optical permittivity is from r²SCAN in VASP.", "check_against_measurements": {"summary": "Barriers for holes were compared with 18 photoemission values from three groups, mostly of simple oxides on GaN. A change of insulator within one group's values was 0.63 eV off, against 1.03 eV for predicting no change, but among the metal oxides alone it was hardly better than predicting no change. Barriers for electrons failed the same check (1.6 eV off, no better than no change), and oxynitrides, the interface's own dipole and the other properties are unchecked.", "properties": {"barrier for holes": {"bar": "missed, with an error in a change of 0.63 eV, where 0.5 was allowed and predicting no change gives 1.03", "least_change_taken_as_resolved": "0.65 eV"}}, "failed": {"barrier for electrons": "an error in a change of 1.63 eV, against a bar of 0.50 and 1.60 for predicting no change"}}, "known_limit": "Against 12 measured cases on GaN and SiC, ten of this method's conduction edges were within about 0.8 eV, as often high as low. MgO's was about 3 eV too low, and that of an oxide of Al and Ti 1.5 eV too high. So a change in the barrier for electrons between insulators was no better than predicting none. Where our DFT code holds a lanthanide's 4f shell in the core, it uses pslibrary's PAW files with an added f projector. That projector was set by agreement with VASP, so a repeat in VASP isn't wholly independent.", "caveats": ["The learned potential treated Tm as Lu. DFT has Tm with its 4f shell in the core, so the edges leave out any 4f levels.", "By our own rule, a cell is partly crystallised if its cations' strongest Bragg peak is over half a perfect crystal's. Glassy ones have 0.15 to 0.4 of it, and some lie between.", "The hybrid's gaps of these glasses can miss those of real films by about 2 eV either way. Silica's is 9.9 eV against a measured 8.9 (Afanas'ev and Stesmans, 2000), and MgO's barriers on GaN are 2.3 eV for holes and 0.1 for electrons, against a measured 1.2 and 2.8 (Supardan and colleagues, 2019)."], "quench_ps": 14.1, "partly_crystallised": false, "density_g_cm3": 8.934, "optical_permittivity_zz": 3.775, "gap_ev": {"r2scan": 4.185, "hse06": 5.207, "dielectric_dependent_pbe0": 6.084, "dielectric_dependent_pbe0_with_vibrations": 5.782}, "cations": {"Ta": {"anions_around": 5.0, "median_bond_angstrom": 1.93}, "Tm": {"anions_around": 6.382, "median_bond_angstrom": 2.257}}, "largest_force_left_ev_angstrom": 0.054, "structure_from_learned_potential": {"lattice_angstrom": [[11.191, 0.0, 0.0], [0.0, 11.191, 0.0], [0.0, 0.0, 11.191]], "sites_fractional": [["O", 0.4889, 0.4809, 0.8543], ["Tm", 0.1675, 0.4434, 0.224], ["Tm", 0.9331, 0.8645, 0.6119], ["O", 0.0291, 0.3864, 0.6349], ["O", 0.8034, 0.3394, 0.3067], ["O", 0.9992, 0.5101, 0.2704], ["O", 0.1315, 0.0548, 0.2864], ["Tm", 0.2239, 0.2932, 0.0109], ["O", 0.8602, 0.6818, 0.6898], ["O", 0.9941, 0.5131, 0.85], ["Tm", 0.1448, 0.9189, 0.1515], ["O", 0.5619, 0.5685, 0.4894], ["O", 0.3498, 0.9186, 0.1582], ["O", 0.1607, 0.778, 0.3126], ["O", 0.6134, 0.2549, 0.4877], ["Tm", 0.3398, 0.7288, 0.2495], ["O", 0.2112, 0.7601, 0.0608], ["O", 0.4228, 0.3221, 0.0271], ["Tm", 0.3774, 0.4933, 0.4311], ["O", 0.2048, 0.2599, 0.8232], ["O", 0.4991, 0.216, 0.718], ["Tm", 0.4138, 0.5251, 0.0449], ["O", 0.6126, 0.4887, 0.0926], ["O", 0.6024, 0.155, 0.9254], ["Tm", 0.1427, 0.6294, 0.9307], ["O", 0.3391, 0.6606, 0.8954], ["O", 0.9973, 0.0119, 0.7322], ["O", 0.7783, 0.9463, 0.7237], ["Tm", 0.1452, 0.0838, 0.8362], ["Tm", 0.8635, 0.4421, 0.1502], ["Tm", 0.9533, 0.4014, 0.4484], ["Tm", 0.0413, 0.5939, 0.6645], ["O", 0.788, 0.2076, 0.7204], ["O", 0.9731, 0.5851, 0.4886], ["O", 0.2167, 0.5449, 0.7448], ["O", 0.6689, 0.7942, 0.5575], ["O", 0.5885, 0.1168, 0.1966], ["Tm", 0.652, 0.3349, 0.6547], ["O", 0.0167, 0.2115, 0.4293], ["O", 0.9701, 0.8511, 0.1906], ["O", 0.4763, 0.7071, 0.7016], ["Tm", 0.918, 0.3531, 0.7905], ["Ta", 0.9805, 0.0614, 0.3706], ["O", 0.828, 0.0249, 0.4451], ["Tm", 0.9459, 0.1751, 0.0673], ["Tm", 0.448, 0.2561, 0.2047], ["Tm", 0.2045, 0.8342, 0.4894], ["O", 0.3967, 0.1446, 0.355], ["Tm", 0.2216, 0.3436, 0.6526], ["Tm", 0.7142, 0.1586, 0.3499], ["O", 0.3872, 0.4502, 0.6255], ["Tm", 0.6313, 0.8288, 0.7549], ["O", 0.4701, 0.7044, 0.095], ["O", 0.33, 0.0306, 0.8682], ["Tm", 0.7175, 0.8715, 0.3774], ["Tm", 0.2196, 0.2024, 0.3857], ["O", 0.8303, 0.019, 0.9649], ["O", 0.9867, 0.7442, 0.9135], ["O", 0.8342, 0.6251, 0.0781], ["O", 0.5403, 0.9318, 0.9187], ["Tm", 0.6569, 0.4424, 0.379], ["Tm", 0.4665, 0.1161, 0.5381], ["O", 0.7104, 0.865, 0.1657], ["Tm", 0.8313, 0.6164, 0.8715], ["O", 0.0535, 0.9561, 0.4857], ["Ta", 0.4848, 0.0806, 0.8221], ["O", 0.3295, 0.5449, 0.2351], ["Tm", 0.9809, 0.698, 0.3142], ["Tm", 0.3792, 0.8304, 0.9867], ["Tm", 0.7755, 0.6331, 0.5238], ["Ta", 0.8551, 0.0734, 0.7994], ["Tm", 0.8694, 0.8209, 0.0361], ["Tm", 0.4605, 0.976, 0.3017], ["O", 0.9727, 0.1899, 0.8706], ["O", 0.8775, 0.1014, 0.2326], ["O", 0.3243, 0.6754, 0.4527], ["O", 0.1165, 0.0709, 0.0212], ["Tm", 0.628, 0.3547, 0.957], ["O", 0.6006, 0.0159, 0.4217], ["O", 0.874, 0.7868, 0.4421], ["Tm", 0.6556, 0.0135, 0.0526], ["O", 0.8022, 0.3051, 0.0252], ["O", 0.5308, 0.7875, 0.3206], ["O", 0.2572, 0.2735, 0.2039], ["O", 0.7466, 0.6082, 0.3172], ["Ta", 0.392, 0.5699, 0.7533], ["O", 0.7395, 0.4371, 0.8111], ["O", 0.1011, 0.7706, 0.6349], ["O", 0.3737, 0.9223, 0.4716], ["O", 0.2186, 0.4806, 0.031], ["Tm", 0.6538, 0.6726, 0.156], ["O", 0.2023, 0.3959, 0.4225], ["O", 0.7783, 0.4348, 0.542], ["Tm", 0.4899, 0.7538, 0.507], ["O", 0.7145, 0.7606, 0.9118], ["O", 0.5185, 0.9844, 0.6895], ["O", 0.4914, 0.3911, 0.316], ["O", 0.282, 0.1854, 0.568], ["O", 0.0391, 0.3332, 0.1052]]}, "structure_after_r2scan": {"lattice_angstrom": [[11.217, -0.206, -0.139], [-0.206, 11.327, 0.272], [-0.139, 0.272, 10.901]], "sites_fractional": [["O", 0.4747, 0.5003, 0.8932], ["Tm", 0.1611, 0.4382, 0.2305], ["Tm", 0.9312, 0.8613, 0.6067], ["O", 0.0244, 0.3838, 0.6391], ["O", 0.7963, 0.3338, 0.3004], ["O", 0.9929, 0.4972, 0.273], ["O", 0.0972, 0.0794, 0.2442], ["Tm", 0.2322, 0.2929, 0.0161], ["O", 0.86, 0.6732, 0.6897], ["O", 0.9871, 0.505, 0.8554], ["Tm", 0.1507, 0.9226, 0.1437], ["O", 0.5752, 0.5303, 0.4986], ["O", 0.3506, 0.9216, 0.1547], ["O", 0.1566, 0.78, 0.3078], ["O", 0.5787, 0.2655, 0.4582], ["Tm", 0.3366, 0.7364, 0.2541], ["O", 0.2152, 0.7626, 0.0586], ["O", 0.4303, 0.3176, 0.0473], ["Tm", 0.3847, 0.5055, 0.439], ["O", 0.2284, 0.2661, 0.8272], ["O", 0.509, 0.2055, 0.7148], ["Tm", 0.4186, 0.5097, 0.0945], ["O", 0.653, 0.4758, 0.1058], ["O", 0.5967, 0.1593, 0.9452], ["Tm", 0.1473, 0.6343, 0.9304], ["O", 0.3224, 0.6983, 0.8618], ["O", 0.0118, 0.0193, 0.7088], ["O", 0.8006, 0.9245, 0.741], ["Tm", 0.1693, 0.0939, 0.8076], ["Tm", 0.8678, 0.4274, 0.1355], ["Tm", 0.942, 0.3953, 0.4518], ["Tm", 0.0352, 0.5859, 0.6635], ["O", 0.7912, 0.1916, 0.7093], ["O", 0.9622, 0.5812, 0.4828], ["O", 0.2163, 0.5373, 0.7415], ["O", 0.6723, 0.788, 0.5598], ["O", 0.5858, 0.1199, 0.2157], ["Tm", 0.6083, 0.374, 0.6253], ["O", 0.0003, 0.2057, 0.4168], ["O", 0.9724, 0.8602, 0.1763], ["O", 0.4984, 0.6935, 0.7058], ["Tm", 0.8936, 0.3454, 0.7954], ["Ta", 0.9661, 0.0572, 0.3548], ["O", 0.825, 0.0148, 0.4487], ["Tm", 0.9713, 0.1598, 0.0632], ["Tm", 0.4502, 0.2591, 0.2345], ["Tm", 0.1959, 0.8276, 0.4883], ["O", 0.3754, 0.1346, 0.365], ["Tm", 0.22, 0.3534, 0.6525], ["Tm", 0.7087, 0.1579, 0.3722], ["O", 0.4018, 0.4492, 0.6437], ["Tm", 0.6407, 0.8253, 0.7667], ["O", 0.4715, 0.6957, 0.0983], ["O", 0.3452, 0.0203, 0.8686], ["Tm", 0.7118, 0.8639, 0.3735], ["Tm", 0.2034, 0.1943, 0.3991], ["O", 0.8463, 0.0225, 0.9618], ["O", 0.9885, 0.7414, 0.9022], ["O", 0.8613, 0.6296, 0.0928], ["O", 0.5663, 0.9315, 0.9286], ["Tm", 0.659, 0.4523, 0.343], ["Tm", 0.4531, 0.1076, 0.5477], ["O", 0.7133, 0.8647, 0.1623], ["Tm", 0.8355, 0.6081, 0.8729], ["O", 0.0607, 0.9621, 0.4649], ["Ta", 0.5016, 0.0705, 0.8301], ["O", 0.3066, 0.5579, 0.2536], ["Tm", 0.9594, 0.6893, 0.2949], ["Tm", 0.3855, 0.8333, 0.9836], ["Tm", 0.7679, 0.6256, 0.5233], ["Ta", 0.8754, 0.0714, 0.7864], ["Tm", 0.8782, 0.8285, 0.0158], ["Tm", 0.4582, 0.985, 0.3012], ["O", 0.9874, 0.1896, 0.8583], ["O", 0.8454, 0.0956, 0.216], ["O", 0.3344, 0.6832, 0.4701], ["O", 0.1368, 0.0754, 0.0036], ["Tm", 0.6205, 0.3545, 0.9556], ["O", 0.5925, 0.0102, 0.4416], ["O", 0.8755, 0.7864, 0.4329], ["Tm", 0.6879, 0.0378, 0.0766], ["O", 0.8128, 0.3051, 0.9936], ["O", 0.515, 0.8034, 0.3349], ["O", 0.2608, 0.2807, 0.2198], ["O", 0.737, 0.6315, 0.3147], ["Ta", 0.3898, 0.5756, 0.7674], ["O", 0.7148, 0.437, 0.7948], ["O", 0.0928, 0.7661, 0.6354], ["O", 0.3577, 0.9327, 0.486], ["O", 0.2303, 0.4827, 0.036], ["Tm", 0.667, 0.6783, 0.1257], ["O", 0.2145, 0.3849, 0.439], ["O", 0.7733, 0.4245, 0.5299], ["Tm", 0.4825, 0.7969, 0.5289], ["O", 0.7124, 0.7366, 0.9297], ["O", 0.523, 0.9701, 0.6931], ["O", 0.4805, 0.4332, 0.281], ["O", 0.2636, 0.1728, 0.5919], ["O", 0.0441, 0.3277, 0.1029]]}, "run_times": ["r²SCAN and HSE06 on the channel's crystal in our DFT code (4 atoms): 11 s on 16 vCPUs (Intel Xeon).", "melt, quench and vibrations of the glass with PET-MAD, 6 runs (99 atoms): 2,076 to 2,192 s each on 4 vCPUs (AMD EPYC).", "r²SCAN relaxation of the glass in our DFT code, 6 runs (99 atoms): 139 to 626 s each on 16 vCPUs (Intel Xeon).", "levels of the glass in our DFT code, once with HSE06 and twice with dielectric-dependent PBE0, 6 runs (99 atoms): 319 to 425 s each on 16 vCPUs (Intel Xeon).", "melt and quench of the insulator on the channel with PET-MAD, 10 runs (281 atoms): 775 to 2,144 s each on 16 vCPUs (AMD EPYC, Intel Xeon).", "r²SCAN relaxation of the stack in our DFT code, 10 runs (371 atoms): 350 to 1,173 s each on 16 vCPUs (AMD EPYC, Intel Xeon)."]}